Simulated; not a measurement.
{"material": "VZn₃ on 3C-SiC(001)", "family": "contacts to silicon carbide", "design": {"semiconductor": "3C-SiC", "face": "(001)", "contact": "VZn3"}, "name": "VZn₃ on 3C-SiC(001)", "semiconductor": "3C-SiC", "semiconductor_face": "(001)", "contact": "VZn3", "contact_structure": "relaxed from COD 1527225", "contact_space_group": "Pm-3m", "spin": "none, so any magnetic order is left out", "terminating_element": null, "segregated_element": null, "method": "Periodic cells of alternating semiconductor and contact, each with two interfaces and its own orientation of the contact, which takes the strain. The learned potential PET-MAD chose each cell's endings and arrangement. Our DFT code then relaxed all but the semiconductor's middle in r²SCAN (PAW, 480 eV). A barrier joins r²SCAN's Fermi level to the bulk's HSE06 band edges through the electrostatic potential in that middle, with spin–orbit coupling in the valence edge. It and the interface energy are means of the cell's two interfaces. The interface energy is against the bulk semiconductor and the strained contact, whose strain energy is the learned potential's, at the chemical potentials given, which are in the middle of any range that is left free, and against the pure element for any added atoms. That with no reservoir has each cell at the potentials that favour it least, of those that the two crystals allow. A relaxation has settled once its forces are under 0.12 eV/Å and the next step promises under 0.03 eV, or once they are under 0.35 eV/Å and two steps have gained under 0.03 eV.", "check_against_measurements": {"summary": "This method failed its comparison with measurements on such contacts. Against 8 published barriers of cleanly laid or reacted contacts on bare 6H-SiC, it was 0.39 eV off (root mean square), and 0.18 eV too high on average. Seven more, on oxygen-covered 3C-SiC, were 0.71 eV too low. Over all 15, the difference between two contacts was 0.51 eV off, which is worse than the 0.41 eV of predicting none, and had the right sign in only 12 of 23 pairs that differ by 0.2 eV or more. Most compounds, and interface energies, are unchecked. The calculated gaps are 0.11 to 0.14 eV under the measured ones in Hara's thesis (Kyoto University). So these values are this method's, and aren't known to be a real contact's.", "properties": {}}, "notes": ["with one cell, the barrier is that of the arrangement found, and another search could give a different one", "every interface is clean and at 0 K; the search lets the outer 3 to 4 Å of each crystal mix, which for a reactive metal can take up most or all of the contact, as that may be only 11 Å thick", "the search is short and can miss the lowest arrangement, and the barriers have no image lowering or band bending", "the k-mesh is shifted to leave out the zone's centre, so states at a band's very edge aren't sampled; a negative barrier means that the Fermi level lies in the band, and its size is rough", "VASP supplied the band edges' small steps from the k-mesh to the true extrema, and the spin–orbit shift"], "electron_barrier_eV": 0.37, "hole_barrier_eV": 1.86, "hse06_band_gap_eV": 2.22, "interface_energy_J_per_m2": 2.16, "interface_energy_with_no_reservoir_J_per_m2": 2.46, "values_are": "means over the cells", "cells_without_a_result": 0, "barrier_standard_error_eV": 0.27, "barrier_standard_error_is": "from the 0.27 eV by which such a contact's cells usually scatter", "chemical_potentials_against_the_elements_eV": {"Si": -0.36, "C": -0.36, "V": -0.17, "Zn": -0.06}, "cells": [{"contact_face": "(100)", "contact_strains_percent": [3.0, 3.0], "area_angstrom2": 75.8, "formula": "C72Si80V23Zn70", "electron_barrier_eV": 0.37, "hole_barrier_eV": 1.86, "interface_energy_J_per_m2": 2.16, "rough_electron_barriers_at_the_semiconductors_upper_and_lower_faces_from_the_field_in_its_middle_eV": [0.25, 0.48], "k_mesh": [4, 4, 1], "largest_force_eV_per_angstrom": 0.093, "relaxation_settled": true, "thickest_mixed_layer_angstrom": 0.0, "contact_atoms": 93, "contact_atoms_over_3.6_angstrom_from_the_semiconductors": 70, "structure_from_the_learned_potential": {"lattice_angstrom": [[6.157, 6.157, 0.0], [-6.157, 6.157, 0.0], [-2.335, -0.42, 38.847]], "species": ["V", "V", "V", "V", "Zn", "Zn", "V", "Zn", "Zn", "Zn", "Zn", "Zn", "Zn", "Zn", "Zn", "Zn", "Zn", "Zn", "Zn", "Zn", "V", "Si", "Si", "Si", "Si", "Si", "Si", "Si", "Si", "C", "C", "C", "C", "C", "C", "C", "C", "Si", "Si", "Si", "Si", "Si", "Si", "Si", "Si", "C", "C", "C", "C", "C", "C", "C", "C", "Si", "Si", "Si", "Si", "Si", "Si", "Si", "Si", "C", "C", "C", "C", "C", "C", "C", "C", "Si", "Si", "Si", "Si", "Si", "Si", "Si", "Si", "C", "C", "C", "C", "C", "C", "C", "C", "Si", "Si", "Si", "Si", "Si", "Si", "Si", "Si", "C", "C", "C", "C", "C", "C", "C", "C", "Si", "Si", "Si", "Si", "Si", "Si", "Si", "Si", "C", "C", "C", "C", "C", "C", "C", "C", "Si", "Si", "Si", "Si", "Si", "Si", "Si", "Si", "C", "C", "C", "C", "C", "C", "C", "C", "Si", "Si", "Si", "Si", "Si", "Si", "Si", "Si", "C", "C", "C", "C", "C", "C", "C", "C", "Si", "Si", "Si", "Si", "Si", "Si", "Si", "Si", "C", "C", "C", "C", "C", "C", "C", "C", "Si", "Si", "Si", "Si", "Si", "Si", "Si", "Si", "V", "V", "Zn", "Zn", "Zn", "Zn", "Zn", "Zn", "Zn", "Zn", "Zn", "Zn", "Zn", "Zn", "Zn", "Zn", "V", "Zn", "V", "V", "V", "V", "Zn", "Zn", "Zn", "Zn", "Zn", "Zn", "Zn", "Zn", "Zn", "Zn", "V", "V", "V", "V", "V", "Zn", "Zn", "Zn", "Zn", "Zn", "Zn", "Zn", "Zn", "Zn", "Zn", "Zn", "Zn", "Zn", "Zn", "Zn", "V", "V", "V", "V", "V", "Zn", "Zn", "Zn", "Zn", "Zn", "Zn", "Zn", "Zn", "Zn", "Zn", "Zn", "Zn", "Zn", "Zn", "Zn"], "cartesian_positions_angstrom": [[-1.008, 2.563, -14.531], [-3.517, 7.481, -14.524], [3.909, 5.05, -14.498], [1.382, 9.924, -14.501], [2.654, 7.458, -14.456], [-2.282, 5.034, -14.46], [0.166, 6.234, -14.422], [1.397, 3.759, -14.418], [-1.006, 8.762, -14.414], [-5.986, 6.244, -14.394], [-2.903, 3.171, -12.751], [-1.732, 6.962, -12.707], [-2.863, 9.374, -12.723], [-4.127, 5.619, -12.682], [2.05, 5.574, -12.675], [4.506, 6.928, -12.642], [0.844, 8.1, -12.614], [-0.502, 4.28, -12.596], [0.782, 1.877, -12.515], [-0.317, 10.624, -12.363], [0.047, 6.191, -10.992], [-1.799, 4.548, -10.395], [-4.385, 4.684, -10.352], [1.844, 4.599, -10.336], [4.388, 4.579, -10.338], [1.845, 7.776, -10.336], [-4.334, 7.725, -10.333], [4.284, 7.646, -10.327], [-1.87, 7.72, -10.328], [-1.51, 6.132, -9.289], [-1.549, 3.045, -9.283], [1.555, 9.295, -9.269], [1.507, 6.178, -9.264], [4.59, 6.133, -9.251], [1.564, 3.085, -9.24], [-4.607, 6.182, -9.247], [-1.554, 9.233, -9.231], [-0.001, 3.076, -8.218], [0.003, 9.246, -8.208], [6.151, 6.161, -8.199], [-3.061, 6.158, -8.169], [3.058, 6.158, -8.161], [-3.072, 3.091, -8.157], [-0.005, 6.158, -8.138], [-3.076, 9.242, -8.129], [-0.004, 1.545, -7.104], [-0.0, 10.778, -7.099], [-0.004, 4.606, -7.092], [0.002, 7.71, -7.092], [3.069, 7.702, -7.081], [-3.066, 4.627, -7.075], [-3.069, 7.69, -7.07], [3.068, 4.629, -7.062], [-1.537, 1.542, -5.996], [1.533, 1.535, -5.996], [1.536, 10.78, -5.996], [-1.534, 10.783, -5.991], [1.538, 7.701, -5.986], [-1.534, 7.702, -5.984], [-1.536, 4.618, -5.983], [1.533, 4.615, -5.983], [-1.539, 3.079, -4.901], [-1.535, 6.16, -4.9], [-4.621, 6.158, -4.903], [1.536, 3.075, -4.902], [1.535, 6.158, -4.901], [1.538, 9.24, -4.903], [-1.538, 9.241, -4.901], [4.62, 6.162, -4.902], [0.0, 0.0, -3.81], [0.0, 3.079, -3.81], [-3.079, 3.079, -3.81], [-3.079, 6.157, -3.81], [3.079, 3.079, -3.81], [3.079, 6.157, -3.81], [0.0, 6.157, -3.81], [0.0, 9.236, -3.81], [0.0, 1.539, -2.721], [0.0, 4.618, -2.721], [-3.079, 4.618, -2.721], [-3.079, 7.696, -2.721], [3.079, 4.618, -2.721], [3.079, 7.696, -2.721], [0.0, 7.696, -2.721], [0.0, 10.775, -2.721], [1.539, 10.775, -1.633], [1.539, 1.539, -1.633], [4.618, 7.696, -1.633], [-1.539, 4.618, -1.633], [-1.539, 7.696, -1.633], [4.618, 4.618, -1.633], [1.539, 4.618, -1.633], [1.539, 7.696, -1.633], [-4.618, 6.157, -0.544], [1.539, 3.079, -0.544], [-1.539, 3.079, -0.544], [-1.539, 6.157, -0.544], [-1.539, 9.236, -0.544], [4.618, 6.157, -0.544], [1.539, 6.157, -0.544], [1.539, 9.236, -0.544], [-3.079, 3.079, 0.544], [-3.079, 6.157, 0.544], [0.0, 0.0, 0.544], [0.0, 3.079, 0.544], [0.0, 6.157, 0.544], [0.0, 9.236, 0.544], [3.079, 3.079, 0.544], [3.079, 6.157, 0.544], [-3.079, 4.618, 1.633], [-3.079, 7.696, 1.633], [0.0, 1.539, 1.633], [0.0, 4.618, 1.633], [0.0, 7.696, 1.633], [0.0, 10.775, 1.633], [3.079, 4.618, 1.633], [3.079, 7.696, 1.633], [4.618, 7.696, 2.721], [-1.539, 4.618, 2.721], [-4.618, 4.618, 2.721], [1.539, 1.539, 2.721], [1.539, 4.618, 2.721], [1.539, 7.696, 2.721], [-1.539, 7.696, 2.721], [4.618, 4.618, 2.721], [-1.539, 3.079, 3.81], [-1.539, 6.157, 3.81], [-4.618, 6.157, 3.81], [1.539, 3.079, 3.81], [1.539, 6.157, 3.81], [1.539, 9.236, 3.81], [-1.539, 9.236, 3.81], [4.618, 6.157, 3.81], [0.001, -0.004, 4.894], [0.001, 3.082, 4.896], [-3.078, 3.078, 4.894], [-3.077, 6.156, 4.896], [3.078, 3.078, 4.897], [3.078, 6.15, 4.896], [0.002, 6.153, 4.897], [-0.001, 9.234, 4.896], [0.012, 1.538, 5.98], [3.067, 7.692, 5.981], [0.009, 7.693, 5.987], [-3.086, 7.696, 5.989], [-0.018, 10.772, 5.998], [-3.06, 4.618, 5.998], [3.089, 4.612, 6.004], [-0.009, 4.619, 6.005], [1.54, 10.772, 7.026], [-1.538, 1.535, 7.034], [1.54, 4.614, 7.058], [-1.538, 7.692, 7.053], [1.538, 1.543, 7.089], [1.54, 7.684, 7.089], [-1.535, 4.618, 7.131], [4.616, 4.611, 7.132], [-1.514, 3.049, 8.147], [4.592, 6.178, 8.149], [1.562, 9.255, 8.157], [-4.642, 6.13, 8.16], [-1.523, 9.206, 8.174], [-1.555, 6.179, 8.176], [1.557, 3.098, 8.188], [1.519, 6.129, 8.189], [3.155, 8.934, 9.241], [0.004, 8.912, 9.241], [-0.078, 0.29, 9.246], [-3.08, 6.478, 9.244], [-0.011, 2.758, 9.263], [3.088, 6.47, 9.264], [-3.022, 8.946, 9.282], [-0.057, 6.436, 9.288], [-4.61, 4.612, 9.774], [1.544, 4.609, 9.94], [-0.269, 11.472, 11.538], [-2.806, 3.884, 11.544], [-0.376, 5.283, 11.548], [3.45, 3.91, 11.554], [0.834, 8.979, 11.638], [-3.906, 6.383, 11.64], [0.845, 2.719, 11.648], [2.242, 6.487, 11.65], [-1.535, 7.678, 11.719], [4.622, 7.681, 11.743], [4.034, 5.796, 13.398], [-0.944, 3.404, 13.4], [0.334, 7.072, 13.407], [-3.405, 8.285, 13.409], [1.543, 4.601, 13.391], [1.543, 10.756, 13.415], [-2.119, 5.803, 13.489], [-0.951, 9.552, 13.49], [0.339, 0.923, 13.513], [2.748, 8.276, 13.514], [-0.3, 11.378, 15.278], [-1.534, 7.678, 15.262], [-2.769, 3.976, 15.278], [2.156, 6.424, 15.267], [0.934, 2.774, 15.266], [0.909, 8.917, 15.28], [-0.282, 5.211, 15.262], [4.622, 7.68, 15.268], [3.369, 3.993, 15.263], [-3.978, 6.443, 15.28], [-0.929, 9.527, 17.089], [-2.14, 5.83, 17.088], [2.773, 8.285, 17.085], [1.544, 4.6, 17.104], [0.315, 0.913, 17.084], [1.543, 10.758, 17.093], [0.311, 7.063, 17.091], [-0.918, 3.368, 17.092], [4.006, 5.834, 17.094], [-3.38, 8.298, 17.091], [-0.3, 11.374, 18.912], [-1.535, 7.677, 18.911], [-2.766, 3.982, 18.908], [2.159, 6.45, 18.918], [0.929, 2.749, 18.917], [0.927, 8.911, 18.911], [-0.305, 5.217, 18.915], [4.625, 7.681, 18.915], [3.391, 3.985, 18.919], [-3.997, 6.449, 18.909], [-0.917, 9.517, 20.735], [-2.152, 5.829, 20.729], [2.774, 8.303, 20.736], [1.537, 4.6, 20.734], [0.323, 0.905, 20.741], [1.543, 10.76, 20.741], [0.309, 7.063, 20.743], [-0.918, 3.37, 20.74], [4.01, 5.833, 20.731], [-3.38, 8.295, 20.741], [-0.318, 11.362, 22.555], [-1.543, 7.654, 22.566], [-2.757, 3.999, 22.558], [2.171, 6.45, 22.544], [0.936, 2.765, 22.562], [0.924, 8.91, 22.558], [-0.315, 5.212, 22.57], [4.631, 7.672, 22.544], [3.392, 3.994, 22.549], [-3.984, 6.453, 22.565]]}, "structure_relaxed_in_r2scan": {"lattice_angstrom": [[6.157, 6.157, 0.0], [-6.157, 6.157, 0.0], [-2.311, -0.403, 38.869]], "species": ["V", "V", "V", "V", "Zn", "Zn", "V", "Zn", "Zn", "Zn", "Zn", "Zn", "Zn", "Zn", "Zn", "Zn", "Zn", "Zn", "Zn", "Zn", "V", "Si", "Si", "Si", "Si", "Si", "Si", "Si", "Si", "C", "C", "C", "C", "C", "C", "C", "C", "Si", "Si", "Si", "Si", "Si", "Si", "Si", "Si", "C", "C", "C", "C", "C", "C", "C", "C", "Si", "Si", "Si", "Si", "Si", "Si", "Si", "Si", "C", "C", "C", "C", "C", "C", "C", "C", "Si", "Si", "Si", "Si", "Si", "Si", "Si", "Si", "C", "C", "C", "C", "C", "C", "C", "C", "Si", "Si", "Si", "Si", "Si", "Si", "Si", "Si", "C", "C", "C", "C", "C", "C", "C", "C", "Si", "Si", "Si", "Si", "Si", "Si", "Si", "Si", "C", "C", "C", "C", "C", "C", "C", "C", "Si", "Si", "Si", "Si", "Si", "Si", "Si", "Si", "C", "C", "C", "C", "C", "C", "C", "C", "Si", "Si", "Si", "Si", "Si", "Si", "Si", "Si", "C", "C", "C", "C", "C", "C", "C", "C", "Si", "Si", "Si", "Si", "Si", "Si", "Si", "Si", "C", "C", "C", "C", "C", "C", "C", "C", "Si", "Si", "Si", "Si", "Si", "Si", "Si", "Si", "V", "V", "Zn", "Zn", "Zn", "Zn", "Zn", "Zn", "Zn", "Zn", "Zn", "Zn", "Zn", "Zn", "Zn", "Zn", "V", "Zn", "V", "V", "V", "V", "Zn", "Zn", "Zn", "Zn", "Zn", "Zn", "Zn", "Zn", "Zn", "Zn", "V", "V", "V", "V", "V", "Zn", "Zn", "Zn", "Zn", "Zn", "Zn", "Zn", "Zn", "Zn", "Zn", "Zn", "Zn", "Zn", "Zn", "Zn", "V", "V", "V", "V", "V", "Zn", "Zn", "Zn", "Zn", "Zn", "Zn", "Zn", "Zn", "Zn", "Zn", "Zn", "Zn", "Zn", "Zn", "Zn"], "cartesian_positions_angstrom": [[-1.044, 2.558, -14.488], [-3.55, 7.452, -14.485], [3.904, 5.048, -14.45], [1.344, 9.896, -14.474], [2.624, 7.438, -14.452], [-2.315, 5.02, -14.466], [0.139, 6.22, -14.428], [1.371, 3.745, -14.407], [-1.042, 8.732, -14.415], [-5.997, 6.235, -14.389], [-2.94, 3.146, -12.762], [-1.745, 6.938, -12.684], [-2.889, 9.344, -12.695], [-4.156, 5.593, -12.686], [2.005, 5.566, -12.67], [4.487, 6.907, -12.656], [0.813, 8.07, -12.592], [-0.564, 4.326, -12.581], [0.717, 1.874, -12.484], [-0.343, 10.605, -12.358], [0.061, 6.178, -10.913], [-1.819, 4.558, -10.401], [-4.386, 4.707, -10.354], [1.894, 4.599, -10.329], [4.389, 4.566, -10.323], [1.862, 7.786, -10.357], [-4.344, 7.742, -10.324], [4.332, 7.619, -10.341], [-1.88, 7.716, -10.317], [-1.512, 6.129, -9.276], [-1.545, 3.041, -9.303], [1.56, 9.301, -9.283], [1.526, 6.184, -9.268], [4.606, 6.12, -9.234], [1.576, 3.102, -9.224], [-4.603, 6.197, -9.229], [-1.552, 9.217, -9.217], [0.005, 3.079, -8.223], [0.008, 9.245, -8.21], [6.159, 6.161, -8.187], [-3.068, 6.161, -8.156], [3.075, 6.154, -8.154], [-3.068, 3.088, -8.168], [0.003, 6.157, -8.142], [-3.071, 9.239, -8.114], [-0.003, 1.548, -7.098], [0.006, 10.775, -7.091], [-0.002, 4.608, -7.092], [0.009, 7.708, -7.092], [3.074, 7.702, -7.08], [-3.062, 4.621, -7.073], [-3.067, 7.689, -7.054], [3.072, 4.629, -7.05], [-1.533, 1.544, -5.998], [1.532, 1.536, -5.993], [1.539, 10.775, -5.997], [-1.529, 10.782, -5.991], [1.541, 7.7, -5.99], [-1.529, 7.702, -5.984], [-1.532, 4.618, -5.987], [1.532, 4.614, -5.984], [-1.537, 3.079, -4.899], [-1.533, 6.159, -4.897], [-4.62, 6.155, -4.9], [1.536, 3.076, -4.897], [1.536, 6.158, -4.898], [1.539, 9.237, -4.9], [-1.535, 9.24, -4.897], [4.622, 6.163, -4.9], [0.0, 0.0, -3.81], [0.0, 3.079, -3.81], [-3.079, 3.079, -3.81], [-3.079, 6.157, -3.81], [3.079, 3.079, -3.81], [3.079, 6.157, -3.81], [0.0, 6.157, -3.81], [0.0, 9.236, -3.81], [0.0, 1.539, -2.721], [0.0, 4.618, -2.721], [-3.079, 4.618, -2.721], [-3.079, 7.696, -2.721], [3.079, 4.618, -2.721], [3.079, 7.696, -2.721], [0.0, 7.696, -2.721], [0.0, 10.775, -2.721], [1.539, 10.775, -1.633], [1.539, 1.539, -1.633], [4.618, 7.696, -1.633], [-1.539, 4.618, -1.633], [-1.539, 7.696, -1.633], [4.618, 4.618, -1.633], [1.539, 4.618, -1.633], [1.539, 7.696, -1.633], [-4.618, 6.157, -0.544], [1.539, 3.079, -0.544], [-1.539, 3.079, -0.544], [-1.539, 6.157, -0.544], [-1.539, 9.236, -0.544], [4.618, 6.157, -0.544], [1.539, 6.157, -0.544], [1.539, 9.236, -0.544], [-3.079, 3.079, 0.544], [-3.079, 6.157, 0.544], [0.0, 0.0, 0.544], [0.0, 3.079, 0.544], [0.0, 6.157, 0.544], [0.0, 9.236, 0.544], [3.079, 3.079, 0.544], [3.079, 6.157, 0.544], [-3.079, 4.618, 1.633], [-3.079, 7.696, 1.633], [0.0, 1.539, 1.633], [0.0, 4.618, 1.633], [0.0, 7.696, 1.633], [0.0, 10.775, 1.633], [3.079, 4.618, 1.633], [3.079, 7.696, 1.633], [4.618, 7.696, 2.721], [-1.539, 4.618, 2.721], [-4.618, 4.618, 2.721], [1.539, 1.539, 2.721], [1.539, 4.618, 2.721], [1.539, 7.696, 2.721], [-1.539, 7.696, 2.721], [4.618, 4.618, 2.721], [-1.539, 3.079, 3.81], [-1.539, 6.157, 3.81], [-4.618, 6.157, 3.81], [1.539, 3.079, 3.81], [1.539, 6.157, 3.81], [1.539, 9.236, 3.81], [-1.539, 9.236, 3.81], [4.618, 6.157, 3.81], [0.0, -0.003, 4.898], [-0.001, 3.083, 4.898], [-3.079, 3.08, 4.898], [-3.076, 6.155, 4.901], [3.078, 3.08, 4.9], [3.08, 6.15, 4.898], [0.0, 6.153, 4.9], [-0.002, 9.235, 4.901], [0.013, 1.541, 5.974], [3.066, 7.692, 5.974], [0.006, 7.691, 5.986], [-3.084, 7.698, 5.987], [-0.017, 10.771, 5.996], [-3.061, 4.618, 5.997], [3.09, 4.612, 6.0], [-0.012, 4.62, 6.0], [1.539, 10.772, 7.029], [-1.539, 1.536, 7.029], [1.539, 4.616, 7.048], [-1.538, 7.694, 7.058], [1.539, 1.542, 7.086], [1.54, 7.688, 7.084], [-1.536, 4.616, 7.135], [4.615, 4.614, 7.135], [-1.512, 3.046, 8.145], [4.59, 6.183, 8.145], [1.568, 9.255, 8.134], [-4.646, 6.131, 8.137], [-1.517, 9.207, 8.183], [-1.56, 6.18, 8.183], [1.555, 3.108, 8.169], [1.523, 6.122, 8.169], [3.143, 8.931, 9.23], [0.026, 8.896, 9.231], [-0.067, 0.296, 9.234], [-3.102, 6.492, 9.232], [-0.006, 2.735, 9.248], [3.084, 6.493, 9.248], [-3.029, 8.938, 9.278], [-0.048, 6.448, 9.281], [-4.616, 4.613, 9.788], [1.538, 4.612, 9.868], [-0.282, 11.482, 11.508], [-2.791, 3.888, 11.511], [-0.346, 5.311, 11.525], [3.426, 3.905, 11.524], [0.823, 8.957, 11.618], [-3.891, 6.415, 11.618], [0.842, 2.725, 11.626], [2.243, 6.489, 11.626], [-1.534, 7.686, 11.735], [4.62, 7.682, 11.785], [4.025, 5.797, 13.401], [-0.939, 3.411, 13.4], [0.334, 7.072, 13.412], [-3.405, 8.296, 13.411], [1.544, 4.606, 13.364], [1.543, 10.763, 13.365], [-2.117, 5.808, 13.453], [-0.956, 9.559, 13.452], [0.357, 0.916, 13.481], [2.727, 8.294, 13.484], [-0.302, 11.381, 15.269], [-1.535, 7.682, 15.261], [-2.769, 3.982, 15.27], [2.146, 6.428, 15.255], [0.941, 2.779, 15.251], [0.897, 8.922, 15.272], [-0.29, 5.215, 15.259], [4.621, 7.682, 15.25], [3.378, 3.991, 15.262], [-3.969, 6.441, 15.269], [-0.927, 9.534, 17.095], [-2.143, 5.827, 17.089], [2.768, 8.293, 17.075], [1.541, 4.6, 17.087], [0.323, 0.914, 17.067], [1.542, 10.76, 17.09], [0.311, 7.064, 17.094], [-0.915, 3.367, 17.089], [4.004, 5.837, 17.088], [-3.382, 8.297, 17.093], [-0.301, 11.385, 18.919], [-1.538, 7.677, 18.92], [-2.765, 3.982, 18.918], [2.159, 6.446, 18.919], [0.93, 2.752, 18.925], [0.927, 8.913, 18.918], [-0.3, 5.212, 18.924], [4.63, 7.68, 18.917], [3.384, 3.99, 18.923], [-4.0, 6.45, 18.922], [-0.925, 9.522, 20.743], [-2.149, 5.831, 20.751], [2.778, 8.295, 20.743], [1.541, 4.605, 20.764], [0.316, 0.91, 20.77], [1.541, 10.756, 20.752], [0.311, 7.064, 20.752], [-0.915, 3.369, 20.756], [4.008, 5.833, 20.744], [-3.385, 8.296, 20.759], [-0.325, 11.355, 22.577], [-1.543, 7.666, 22.58], [-2.76, 3.987, 22.574], [2.174, 6.459, 22.574], [0.932, 2.773, 22.609], [0.922, 8.906, 22.582], [-0.311, 5.219, 22.598], [4.624, 7.674, 22.571], [3.39, 3.994, 22.573], [-3.99, 6.446, 22.584]]}}], "notes_on_the_results": {"notes": ["the search could add or remove atoms at the chemical potentials given, as if from a reservoir, and the interface energy includes what that gained; had the two crystals been their only source, with pure elements left over, the same cells would give 2.46 J/m², or less if those elements reacted in turn"]}, "run_times": ["structure search with the learned potential PET-MAD, 2 runs (172 to 245 atoms): 874 to 1,278 s each on 16 vCPUs (AMD EPYC).", "r²SCAN relaxation in our DFT code (245 atoms): 214 s on 16 vCPUs (Intel Xeon).", "r²SCAN single point in our DFT code (245 atoms): 1,098 s on 60 vCPUs (Intel Xeon)."]}